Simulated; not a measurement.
{"title": "A matched pair for the selective deposition of Co: Co(CO)₃(NO), with no inhibitor, on TiN(100) and on SiO₂", "precursor": "Co(CO)₃(NO) [tricarbonyl(nitrosyl)cobalt]", "co-reactant": "H₂ [hydrogen]", "series": ["Selective deposition: Co(CO)₃(NO) [tricarbonyl(nitrosyl)cobalt], with no inhibitor, on two surfaces. The first is each member in turn, and the second is amorphous SiO₂ with 4.1 OH per nm²", "Selective deposition: each precursor, with no inhibitor, on two surfaces. The first is bare TiN(100), and the second is amorphous SiO₂ with 4.1 OH per nm²"], "method": "Plane-wave PAW DFT, on periodic slabs. Learned potentials quenched any glass and proposed the poses and paths, and r²SCAN+rVV10 refined the lowest, so it gives the structures, bond lengths and charges. The other functionals' energies are single points on those structures, with hybrids only where the slab has a gap. A lower pose or path may exist, and only a few sorts of first reaction were searched.", "known_errors": "Such calculations failed our test of whether they predict a measured selectivity. A kinetic rule, which we fixed beforehand, turned their energies into a call of growth on one surface, on the other, or with no selectivity. It was right for 22 of 50 published cases (44%), where always saying “no selectivity” is right for 25. Of the 25 selective cases it got 6 and had 3 backwards, and it called 9 of the other 25 selective. Where all the functionals agreed it was right for 19 of 38. On 24 further cases it got 11, as does that same guess. This tests the slabs, the energies and that rule together, and says nothing of any one energy's accuracy. The simpler comparisons of rates that are given here weren't tested themselves, and neither they nor the methods' agreement should be read as a forecast of whether or where a film grows. Each surface is one small, ideal patch, which is taken to stay as it is. A rate is that of the most reactive site that was found, however scarce, so a face with few such sites can seem as reactive as one with many. Steps, grain boundaries, dirt, later reactions, the precursor's decomposition in the gas and the growth of nuclei are left out, so a ratio of first steps' rates isn't a film's selectivity. This method's transition states missed our check against measurements: r²SCAN+rVV10 put 18 of 19, mostly of small molecules on silicon and metals, lower against the gas than experiments do, and was off by 0.38 eV on average (76% of their mean size, or 3.7 decades in a rate at 250 °C), and rev-vdW-DF2 by 0.30 eV (59%). A second check judged r²SCAN+rVV10's mean errors by pass marks that we fixed beforehand. Its measurements are mostly of small molecules, and its desorptions mostly of weakly bound ones, near 200 K. The 55 free-energy barriers to desorption from metals were 22% off, mostly too high, which passes, but is no better than guessing one value for all (rev-vdW-DF2 was 30% off, mostly too low, and misses). Without Au and Ag r²SCAN+rVV10's error is 32%, which would miss. The 31 on bare oxides and graphite were 18% off, which passes (rev-vdW-DF2 was 29% off, and misses). The 20 prefactors of desorption were 1.5 decades off, mostly too high, which only just passes, but is no better than guessing one value for all. The 16 free-energy barriers to a first reaction on metals were 26% off, mostly too low, which misses (rev-vdW-DF2 was 26% off, mostly too low, and misses). The 14 free-energy barriers to a layer's decomposition on metals were 51% off, mostly too high, which misses, and is no better than guessing one value for all (rev-vdW-DF2 was 50% off, and misses). The worst was four times too high, in a perfect layer that left its fragments no free site, and 3 more layers gave no value. The 10 chances that a precursor reacts at a collision were 4.2 decades off, too high in 8, which misses, and is no better than guessing one value for all (rev-vdW-DF2 was 4.0 decades off, too high in 8, and misses). About half of those references are our estimates from the dose that saturates a face, whereas the calculation is for its best site. The 12 chances that H₂ or CH₄ reacts at a collision with a metal were 1.6 decades off, too high in 12, which passes (rev-vdW-DF2 was 1.0 decades off, too high in 10, and passes). The 43 full layers' densities were 27% off, which misses. On metals the outcome was right for 42 of 43 molecules that react on heating, and 18 of 27 that leave whole, which misses. Another 5 of its slowest cases hadn't ended. No rate was checked for a precursor of Mo, Ru or Hf, on a native oxide, or for any precursor on a layer. The SiO₂ slab isn't in its lowest form. The values here count from the slab as it was prepared, unless they say otherwise.", "definitions": "Energies are electronic ones, in eV, with no zero-point term. A binding energy, a top and a reaction energy count from the surface and the molecule apart, and are negative where they lie lower. A reaction's top is its highest saddle, or what stands in for one, and its products may lie higher still. Its barrier is that top above the whole molecule's bound state, as it's given. No barrier was searched between that state and the gas or a path's start, so the desorption barrier is taken as the binding's size. A reaction's values are those of the site where its path was followed, and its product may lie lower at another. A table of the fastest reaction's rates takes each method's own fastest at each temperature. A star marks what is bound to the surface, and ·H a molecule or ligand that has taken up a hydrogen.", "rates": {"about": "Rates are by transition-state theory, from each named method's energies on r²SCAN+rVV10's structures, with a value for each temperature. The spread is the range of the methods' logarithms. rev-vdW-DF2 and optB88-vdW are close kin, so their agreement shows little. Gases are ideal, with their translation, rigid rotation, symmetry number and spin. Calculated vibrations are r²SCAN+rVV10's harmonic ones, of the whole molecule and of the surface's light atoms that it engages. A small imaginary one counts as real, and any under 50 cm⁻¹ is raised to that. Estimated vibrations come from a rule of ours, which turns a gas's rigid motions into soft vibrations and is fitted to calculated ones, so their prefactors are only typical ones. On 919 calculated states, most of them outside that fit, it misses the free energy's thermal part by 12% on average (about 13-fold in a rate at 280 °C), and by far more with bulky ligands, so it's shifted to match a like calculated state where there is one. Every site is taken to cover 0.2 nm², to match the calculated one, to ignore its neighbours and to trap each molecule that strikes it while it's empty. Desorption follows from that by detailed balance. “At once” marks a constant over kT/h, about 10¹³ s⁻¹, where this theory fails and no spread is given. A reaction's rate is how fast an unreacted site is converted for good, if that were its only reaction. A product can fall back until its by-product leaves, or until a further step uses it up, which is assumed to take a second. Only the time that a site spends unreacted is counted, so a rate can exceed that step's. An H atom that splits off an arriving molecule on a metal is assumed not to return. The rate includes the wait for a molecule, so it can't exceed the collisions, and methods that all reach that limit may still differ on the barrier. Tunnelling, other conformers and a weakly bound molecule's free gliding are left out, so the spread isn't the whole error. These are single steps on an ideal face, and not rates of growth.", "celsius": [150, 250, 350], "pressures_Pa": {"precursor": 10, "co-reactant": 100}}, "surfaces": {"TiN(100)": {"is": "bare TiN(100)", "work_function_eV": {"r²SCAN+rVV10": 2.79}}, "SiO₂": {"is": "amorphous SiO₂ with 4.1 OH per nm²", "note": "This is one patch of 1.5 nm² of one glass, whose sites differ from each other and from other patches'. It has strained small rings, and hollows about 5 Å deep.", "slab's_band_edges_from_the_vacuum_eV": {"r²SCAN+rVV10": {"highest_filled": -8.15, "lowest_empty": -1.93}, "HSE06-D3(BJ)": {"highest_filled": -9.09, "lowest_empty": -1.75}}}}, "precursor_on_the_clean_surfaces": {"TiN(100)": {"cell": "1.16 nm², 104 atoms before the gas, 3×3 k-points and 540 eV", "doubts": ["Some of these results are doubtful; see the notes after them."], "whole_molecule": {"held_by": "1 bond between its N and the face's Ti, 3 bonds between its O and the face's Ti and 1 bond between its Co and the face's Ti", "shortest_distances_Å": {"its N to the face's Ti": 1.87, "its O to the face's Ti": 1.91, "its Co to the face's Ti": 2.92}, "its_most_stretched_bond": "Co–N, by 23%", "bader_charge_of_the_bound_molecule_e": -1.91, "binding_energy_eV": {"r²SCAN+rVV10": -2.66, "rev-vdW-DF2": -1.92, "optB88-vdW": -2.23, "spread": "0.74 eV (28%)"}, "vibrations": "calculated", "desorption": {"log10_prefactor_per_second_at_250_C": 20.1, "log10_rate_constant_per_second": {"r²SCAN+rVV10": [-11.2, -5.2, -1.1], "rev-vdW-DF2": [-2.4, 1.9, 4.8], "optB88-vdW": [-6.1, -1.0, 2.3], "spread": [8.8, 7.1, 5.9]}}}, "fastest_reaction_by_r²SCAN+rVV10_at_250_C": {"equation": "Co(CO)₃(NO) → O* + C₃CoNO₃*", "doubts": ["Some of these results are doubtful; see the notes after them."], "sort": "scission of its N–O bond", "lengths_at_its_top_Å": {"N–O, parting": 1.9}, "bader_charge_of_the_gas's_atoms_at_its_end_e": -2.54, "barrier_eV": {"r²SCAN+rVV10": 0.71, "rev-vdW-DF2": 0.68, "optB88-vdW": 0.58, "spread": "0.13 eV (18%)"}, "top_eV": {"r²SCAN+rVV10": -1.95, "rev-vdW-DF2": -1.24, "optB88-vdW": -1.65, "spread": "0.71 eV (36%)"}, "reaction_energy_eV": {"r²SCAN+rVV10": -3.5, "rev-vdW-DF2": -2.59, "optB88-vdW": -3.04, "spread": "0.91 eV (26%)"}, "vibrations": "calculated", "log10_prefactor_per_second_at_250_C": 14.0, "notes_on_the_results": {"doubts": ["Its reaction energy is that of a lower form of the product, to which no way was calculated."]}}, "log10_rate_of_the_fastest_reaction_per_site_per_second": {"r²SCAN+rVV10": [4.3, 4.2, 4.2], "rev-vdW-DF2": [4.3, 4.2, 4.2], "optB88-vdW": [4.3, 4.2, 4.2], "spread": [0.0, 0.0, 0.0]}, "other_reactions": [{"equation": "Co(CO)₃(NO) → Co(CO)₂(NO)* + CO*", "doubts": ["Some of these results are doubtful; see the notes after them."], "r²SCAN+rVV10": {"top_eV": -1.69, "reaction_energy_eV": -2.22}, "notes_on_the_results": {"doubts": ["Its top is a constrained structure, and no saddle.", "At 250 °C its product mostly falls back.", "Its reaction energy is that of a lower form of the product, to which no way was calculated."]}}, {"equation": "Co(CO)₃(NO) → Co(CO)₃* + NO*", "doubts": ["Some of these results are doubtful; see the notes after them."], "r²SCAN+rVV10": {"top_eV": -1.32, "reaction_energy_eV": -2.93}, "notes_on_the_results": {"doubts": ["Its saddle is very loose, or another motion's.", "Its reaction energy is that of a lower form of the product, to which no way was calculated."]}}], "notes_on_the_results": {"doubts": ["The bound molecule has a bond far longer than in the gas (Co–N, by 23%), so it's only loosely called whole.", "The program warned of the electronic state or energy of the bound molecule (density in vacuum)."]}}, "SiO₂": {"cell": "1.45 nm², 101 atoms before the gas, 1×1 k-points and 540 eV", "whole_molecule": {"held_by": "1 hydrogen bond between its O and the face's H", "shortest_distances_Å": {"its O to the face's H": 1.9}, "bader_charge_of_the_bound_molecule_e": 0.01, "binding_energy_eV": {"r²SCAN+rVV10": -0.7, "rev-vdW-DF2": -0.58, "optB88-vdW": -0.87, "HSE06-D3(BJ)": -0.76, "ωB97M-V": -0.69, "spread": "0.29 eV (41%)"}, "vibrations": "calculated", "desorption": {"log10_prefactor_per_second_at_250_C": 17.6, "log10_rate_constant_per_second": {"r²SCAN+rVV10": [10.5, 11.9, 12.8], "rev-vdW-DF2": [12.0, "at once", "at once"], "optB88-vdW": [8.6, 10.3, 11.5], "HSE06-D3(BJ)": [9.9, 11.4, 12.4], "ωB97M-V": [10.6, 12.0, 12.9], "spread": [3.4, null, null]}}}, "fastest_reaction_by_r²SCAN+rVV10_at_250_C": {"equation": "Co(CO)₃(NO) → Co(CO)₂(NO)* + CO", "sort": "loss of its CO to the gas", "lengths_at_its_top_Å": {"Co–C, parting": 2.87, "Co–O, forming": 2.42}, "barrier_eV": {"r²SCAN+rVV10": 1.59, "rev-vdW-DF2": 1.5, "optB88-vdW": 1.44, "HSE06-D3(BJ)": 1.38, "ωB97M-V": 1.09, "spread": "0.50 eV (31%)"}, "top_eV": {"r²SCAN+rVV10": 0.89, "rev-vdW-DF2": 0.92, "optB88-vdW": 0.57, "HSE06-D3(BJ)": 0.62, "ωB97M-V": 0.4, "spread": "0.52 eV (58%)"}, "reaction_energy_with_the_by_product_in_the_gas_eV": {"r²SCAN+rVV10": 0.9, "rev-vdW-DF2": 0.9, "optB88-vdW": 0.66, "HSE06-D3(BJ)": 0.65, "ωB97M-V": 0.47, "spread": "0.43 eV (48%)"}, "desorption_barrier_of_the_by_product_eV": {"r²SCAN+rVV10": 0.12, "rev-vdW-DF2": 0.09, "optB88-vdW": 0.14, "HSE06-D3(BJ)": 0.12, "ωB97M-V": 0.12, "spread": "0.05 eV (42%)"}, "vibrations": "calculated", "log10_prefactor_per_second_at_250_C": 14.4}, "log10_rate_of_the_fastest_reaction_per_site_per_second": {"r²SCAN+rVV10": [-10.4, -8.3, -6.8], "rev-vdW-DF2": [-10.8, -8.6, -7.1], "optB88-vdW": [-6.6, -5.2, -4.3], "HSE06-D3(BJ)": [-7.2, -5.7, -4.7], "ωB97M-V": [-4.7, -3.6, -2.9], "spread": [6.1, 5.0, 4.2]}}}, "co_reactant_on_the_clean_surface": {"TiN(100)": {"cell": "1.16 nm², 104 atoms before the gas, 3×3 k-points and 510 eV", "whole_molecule": {"held_by": "no bond or hydrogen bond, going by distances", "shortest_distances_Å": {"its H to the face's Ti": 2.24}, "bader_charge_of_the_bound_molecule_e": -0.02, "binding_energy_eV": {"r²SCAN+rVV10": -0.18, "rev-vdW-DF2": -0.12, "optB88-vdW": -0.13, "spread": "0.06 eV (33%)"}, "vibrations": "calculated", "desorption": {"log10_rate_constant_per_second": {"r²SCAN+rVV10": ["at once", "at once", "at once"], "rev-vdW-DF2": ["at once", "at once", "at once"], "optB88-vdW": ["at once", "at once", "at once"]}}}, "fastest_reaction_by_r²SCAN+rVV10_at_250_C": {"equation": "H₂ → H* + H*, on the face's metal atoms", "doubts": ["Some of these results are doubtful; see the notes after them."], "sort": "scission of its H–H bond on the face's metal atoms", "lengths_at_its_top_Å": {"H–H, parting": 1.4}, "bader_charge_of_the_gas's_atoms_at_its_end_e": -1.01, "barrier_eV": {"r²SCAN+rVV10": 1.18, "rev-vdW-DF2": 1.27, "optB88-vdW": 1.26, "spread": "0.09 eV (8%)"}, "top_eV": {"r²SCAN+rVV10": 1.01, "rev-vdW-DF2": 1.16, "optB88-vdW": 1.13, "spread": "0.15 eV (15%)"}, "reaction_energy_eV": {"r²SCAN+rVV10": 0.34, "rev-vdW-DF2": 0.64, "optB88-vdW": 0.52, "spread": "0.30 eV (88%)"}, "vibrations": "calculated", "log10_prefactor_per_second_at_250_C": 12.2, "notes_on_the_results": {"doubts": ["By r²SCAN+rVV10 at 250 °C its H could return within a second, so its rate holds only if that H is carried off."]}}, "log10_rate_of_the_fastest_reaction_per_site_per_second": {"r²SCAN+rVV10": [-7.3, -5.1, -3.6], "rev-vdW-DF2": [-9.1, -6.6, -4.8], "optB88-vdW": [-8.8, -6.3, -4.6], "spread": [1.8, 1.5, 1.2]}, "other_reactions": [{"equation": "H₂ → H* + H*, with one H going to the face's N", "r²SCAN+rVV10": {"top_eV": 0.68, "reaction_energy_eV": 0.59}, "notes_on_the_results": {"doubts": ["At 250 °C its product mostly falls back."]}}]}}, "comparison": {"about": "These are calculated steps on ideal slabs, and no forecast of whether or where a film grows, even where the methods agree. A rule that we built on such steps called 22 of 50 published cases of selective deposition rightly (44%), where always saying “no selectivity” gets 25. What follows comes from the same states as the rates above. The precursor's uptake is how often an empty site gains it for at least a second. Where the bound molecule stays that long, every collision is assumed to count, less any that a calculated saddle before that state turns back. Otherwise it's the collisions times the chance of its likeliest reaction that leaves its central atom there. It has a range where a product can fall back or carry that atom off, or where the whole molecule, if it ignored its neighbours, would fill most sites but leaves within a second, as the further step that uses that state up takes a second or no time. Where r²SCAN+rVV10 has a by-product leave within that second, its calculated exit is the further step, and gives no range.", "log10_of_the_precursor's_uptake_on_TiN(100)_over_that_on_SiO₂": {"r²SCAN+rVV10": [14.7, 12.6, 11.0], "rev-vdW-DF2": [15.1, 12.9, 11.3], "optB88-vdW": [10.9, 9.5, 8.5], "spread": [4.2, 3.4, 2.8]}, "at_250_C": "By r²SCAN+rVV10, on TiN(100) the precursor binds by 2.7 eV and stays, and is assumed to be taken up at every collision, which is an upper limit, as any barrier on its way in is left out. On TiN(100) its bound state already has a bond far longer than in the gas, and so is partly reacted. On SiO₂ the precursor is taken up by reacting (Co(CO)₃(NO) → Co(CO)₂(NO)* + CO), at about 10^-8 s⁻¹. Its calculated uptake is at least tenfold faster on TiN(100) by all 3 methods."}, "run_times": {"about": "Measured hours of all the calculations that this pair draws on, most of which other records share. A card is a GPU.", "programs": ["dft", "dft", "PET-MAD-S 1.6.0", "dft-python", "simple-dftd3 1.7"], "r²SCAN+rVV10": {"core_hours": 1366.96}, "rev-vdW-DF2": {"core_hours": 58.74}, "optB88-vdW": {"core_hours": 54.1}, "HSE06-D3(BJ)": {"core_hours": 17.93}, "ωB97M-V": {"core_hours": 111.12, "card_hours": 0.01}, "searches, and other runs": {"core_hours": 137.59, "card_hours": 0.06}}}